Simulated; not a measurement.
{"film": "HfSi", "face": "HfSi(210)", "precursor": "HfCp2Cl2", "co_reactants": ["SiH3Cl"], "abbreviations": {"CpH": "cyclopentadiene, C5H6", "Cp": "cyclopentadienyl, C5H5"}, "about": "A calculated cycle of thermal atomic layer deposition (ALD), in growth on one face of the film itself, so it says nothing of nucleation on another material. Its values are calculated, and use a measurement only where they say so. The precursor and the process may never have been tried, and volatility wasn't calculated. * marks an adsorbed species, (g) a gas and (s) a solid. Formulas show which atoms are joined, and no multiple bonds.", "caveat": "In rev-vdW-DF2's tests of this slab with Cl, CO and an adatom, a finer k-mesh than the energies' moved an energy of adsorption by up to 0.004 eV (0.2%), a wider cell (where the site was the same) by 0.009 eV (0.5%), and more held layers by 0.07 eV (4.1%), where the percentages are of those energies' mean size.", "series": ["Thermal ALD on HfSi(210) with SiH3Cl, in which the metal's precursor changes", "Thermal ALD on HfSi(210) from HfCp2Cl2, in which the co-reactant changes", "Thermal ALD from HfCp2Cl2 and SiH3Cl, in which the film or its face changes"], "conditions": "HfCp2Cl2 at 10 Pa for 2 s, then SiH3Cl at 100 Pa for 10 s, each followed by 5 s in vacuum.", "method": {"slab": "The slab was cut from the crystal at rev-vdW-DF2's lattice (a = 6.878, b = 3.778, c = 5.234 Å), and is 6.0 Å thick, with its lowest 42% of atoms held and Si outermost. In rev-vdW-DF2 it had the lowest surface energy of 39 endings of 9 low-index faces that aren't polar, each in its smallest cell, at chemical potentials midway between those of the film's equilibria with its two neighbouring solids.", "dft": "Plane-wave PAW DFT in our DFT code. Each adsorbed fragment and each step was calculated alone on a slab about 11 to 14 Å wide. Learned potentials proposed poses and paths, and rev-vdW-DF2 gave the structures and the adsorbates' harmonic vibrations. r²SCAN+rVV10, optB88-vdW and RPBE are single points on those. optB88-vdW is close kin to rev-vdW-DF2, so their agreement shows little. RPBE has no dispersion, and can leave a molecule unbound on those structures, which acts as a false barrier to its landing, so its kinetics means little for bulky precursors.", "network": "The steps were listed by rule: the loss of each ligand, the scissions of small fragments, chosen transfers of H and of ligands, and the ways to volatile products. A step outside that list may be faster. A metal complex or silane that any of our cycles doses is taken only in the pose in which it lands, even where a step makes it on the face. Some have a form that is lower by 0.2 to about 2 eV, so such a step can be far too slow. A larger ligand breaks down only by the one or two routes that a rough search with the learned potential PET-MAD found easiest, and takes H in one order. That choice matters: for one Ru precursor, adding other cycles' carbon fragments cut the growth 7 to 600 times, and the precursor's own deposition thousands of times.", "rates": "Harmonic transition-state theory, on the adsorbates' own modes less a saddle's lowest, with those under 50 cm⁻¹ raised to that, and ideal gases with their full entropy. There's no tunnelling, and equivalent paths count once. Diffusion and a molecule's landing in its adsorbed state are assumed to have no barrier. An atom joins or leaves a solid, with no barrier, as a bare adatom. On a flat face a lone one usually lies well above the solid, so the last ligand may leave more easily at a real step or island. A metal atom can also do so with one of the face's O, as at a kink, and in a further run with one halogen. Either can give etching, which may or may not be real. Where DFT's layers of a compound film's own elements, or of Al or Zn, gather into islands, atoms also pass straight between those and the solids, which can speed etching as well as growth, though a step's values are a lone adatom's. Other atoms first have to leave theirs.", "simulation": "Our own mean-field rate equations, with 15 sites a nm² and nothing fitted to measurements, ran from the clean face for up to 100 cycles. Residues can go on building up for thousands, so even a growth that isn't marked as still changing may later fall, or stop. By-products never return, one with a metal, Si or B but no C or H leaves no faster than its vapour pressure in that functional allows (where it isn't also a reactant, and the calculated solids and 100 Pa of O2 can make it up; RPBE's is often many powers of ten above the others', and can give false etching), and the face keeps its structure. In a cycle, residues stay on top and block the face, and a solid that their chemical potentials favour is only noted. The precursor was also run by itself, on the steps that all its cycles on this face share, and once more with its metal's carbides, nitrides, oxides and phosphides free to grow and one atomic layer of the film within reach. Any carbon of its own can also become graphite, with no barrier, in a third such run, and in no other. In those three its own O, and its N except on a nitride, are crowded as its other fragments are. No other solid has a surface of its own, so the model can miss the growth of an oxide that ends a real window. The cycles ended sooner only where they repeated exactly, or were very slow to integrate. Any others are marked as still changing if their deposit varied by over 5% plus 0.005 atoms a nm² in the last 30, unless they swing. A swing's mean can depend on the time steps. The metal and each calculated compound of the film's two elements can grow, with no barrier to nucleation or to mixing, though a bare metal atom reaches a compound only through its pure solid, and one atomic layer of the earlier film can react in each cycle, or in the whole of a reactant's run by itself. Many windows rest on that depth. Si or B that nothing takes up stays adsorbed, so its dose limits itself by assumption. Bare foreign adatoms that are under 1e-20 a site name no solid, unless the face also holds islands of them, or bare carbon chains.", "crowding": "A fragment's binding weakens as in DFT's layers of it, or of one with the same two or more atoms other than H, and steeply beyond the densest, which a small cell can make too sharp for a large ligand. Any other, and NH3, is raised by the layer's spreading pressure times its van der Waals footprint, and if it's volatile by at most its binding. Any attraction in DFT's layers is left out, unless single atoms gather into islands. A gas with a calculated vapour pressure counts as volatile above 1e-4 Pa, a sharp switch that can itself start or stop the growth. Only this cycle's own layers lend their curves, so another cycle on this face may crowd the same fragment differently. A molecule that may lie on top of the layer takes almost no room, so one that evaporates slowly can pile up past a layer. A metal complex's saddle is raised as its reactants are, and any other by the mean of its two sides. There are no hydrogen bonds between unlike species, so NH3 and H2O are hindered too much. In 5678 of our rev-vdW-DF2 calculations of a fragment or a saddle in a layer of another, made after this rule was chosen, the mean rise was 0.52 eV, and 0.80 eV by this rule, whose mean error was 0.50 eV (77% of the rises' mean size). 40% of those layers were of O, CO, Cl or F, and 75% on pure metals. A full layer can jam, since a step's products need their whole size in it, which can give a false lack of growth. Growth can be very sensitive to those sizes: making one residue 7% smaller cut one cycle's a hundredfold, and giving fragments that differ only in H their own sizes, in place of one, moved some onsets by over 200 K, in several functionals alike. The model also assumes that H crowds only H, that bare metal atoms crowd only each other, that a co-reactant's own O, N, halogen, Si, B, Al or Zn species crowd only each other (but for O beside a halide or oxide precursor), and that all the rest crowd each other. In DFT's layers those groups do crowd each other. The assumption stands in for a real layer's defects and for reactions on top of it, so the groups' amounts can add up to more than a real face holds. One further run has a single group. Where a layer was calculated in two cells, and its lone fragment binds more strongly in the wider one than in the narrower, that gain is left out, as is any smaller repulsion."}, "checks_against_measurements": ["This model missed our pass mark against published processes (70% of each outcome right, and temperatures within 50 K, better than guessing their median and 75% in order). So did an earlier version, whose cases guided its changes. It ran at its own doses, on flat faces, and is fitted to no case, but wasn't built blind to any. Growth counted, self-limited or not, at any temperature that the paper tried, unless one foreign solid stayed favoured. The figures are rev-vdW-DF2's. Its new cases are too few for a pass. Of 6 processes that grew the metal, it grew it in 3, but all of those are just old cases with one more dose. In 6 that grew an oxide or a nitride, it grew no metal, but nothing else either. For 7 precursors, its temperatures of decomposition were a mean 219 K from the published ones (42% of the absolute temperature; +162 K with its sign), or 120 K (23%; +40 K) if their carbon can become graphite, against 85 K for guessing their median. Many of the published ones are only upper bounds, and one is disputed. On the old cases, which are no test of the changes, it grew the metal in 19 of the 24 that did (RPBE in 4, and rev-vdW-DF2 in 2 if every adsorbate crowds every other), and wrongly in 3 of the 11 that didn't. It was off by 78 K (16%; +58 K) in 18 lowest reported temperatures of growth, against 47 K for guessing, and by 267 K (50%; +255 K) in 8 of decomposition, or 126 K (24%; +37 K) with graphite, against 86 K. Temperatures outside 50 to 650 °C count as those ends, and without graphite 9 of the 15 precursors didn't decompose below 650 °C. Most of the processes that grew the metal burn the ligands of Ru, Rh or Ir, and none confirms the model's growth from a chloride, or of a silicide or an aluminide.", "The model also missed our pass mark on published processes for Co, Cu, Ni, Pt, W and four nitrides, with no silicide or aluminide among them. They were listed beforehand, but the model was then changed after runs on closely related cycles, and a few weren't calculated. In rev-vdW-DF2 it grew the metal in 13 of 15 that did (7 if every adsorbate crowds every other, and 4 in RPBE), though two of those were only a Cu precursor's own decomposition. The count stayed at 13 until more of nitrogen's steps were added, which made it 14, but that came after these results had been seen, so the gain is no test. It grew the metal in just 2 of 12 more that had been set aside as poorer tests. It grew a conducting nitride in 2 of 10 that did, and only from 450 °C. Of 28 that gave an oxide, another nitride or nothing, it wrongly grew the conductor in 11 (4 with that crowding), and nothing in 14. With O₂ or O₃ as the only co-reactant, all 12 processes of Co, Cu, Ni and W really gave oxides, but it gave the metal in 7. It was off by a mean 122 K (23% of the absolute temperature; +89 K with its sign) in 11 lowest reported temperatures of growth, most of all on the nitrides, against 79 K for guessing their median. In 11 temperatures of decomposition, many only bounds and none on Cu or Ni, it was off by 264 K (51%; +264 K), or 135 K (26%; +84 K) with graphite, against 66 K. Those figures count as 650 °C the 2 that didn't grow below that, and the 7 that didn't decompose (1 with graphite).", "Against the tabulated enthalpies of 26 whole reactions of 12 precursors (halides, carbonyls and RuO₄), for each molecule of precursor, the mean absolute error was 1.57 eV (47% of the mean size) in rev-vdW-DF2, 1.59 (47%) in r²SCAN+rVV10, 1.94 (57%) in optB88-vdW and 1.76 (52%) in RPBE. Every one was too far uphill in every method, so the methods' spread doesn't show this error. VASP repeated three of them in all but RPBE, and was a further 0.05 to 0.36 eV uphill (2% to 13% of the error). In rev-vdW-DF2, 93 differences between them of over 0.3 eV (5.1 on average) were 15% off, and 95% had the right sign. So rev-vdW-DF2 missed our pass mark (0.5 eV and 15%). For 3 that burn two precursors' ligands, the mean absolute error was 5.53 eV (8.9% of the mean size) in rev-vdW-DF2, 4.46 (7.1%) in r²SCAN+rVV10, 5.67 (9.1%) in optB88-vdW and 4.88 (7.8%) in RPBE. So rev-vdW-DF2 missed our pass mark (the same).", "Against 15 barriers of small molecules on Ru, Rh, Ir and NiAl, derived from measurements (three are those of functionals that match molecular beams, one of them RPBE), the mean absolute error was 0.41 eV (46% of the mean size) in rev-vdW-DF2, 0.50 (55%) in r²SCAN+rVV10, 0.35 (39%) in optB88-vdW and 0.16 (18%) in RPBE. On average rev-vdW-DF2 put the 7 from the gas 0.56 eV (77%) too low, the 5 splittings on the surface 0.29 eV (31%) too low and the 3 recombinations 0.28 eV (22%) too high. In rev-vdW-DF2, 29 differences between them of over 0.2 eV (0.87 on average) were 58% off, and 86% had the right sign. So rev-vdW-DF2 missed our pass mark (0.2 eV and 25%, with differences under 50% off and 85% right in sign). RPBE met it. Trends between faces are barely tested. No measured case had a halogen, a precursor or a large ligand, or was on Mo or a silicide.", "Against 9 binding energies of H, O and small molecules on Ru, Rh and Ir, derived from measurements, the mean absolute error was 0.33 eV (29% of the mean size) in rev-vdW-DF2, 0.49 (43%) in r²SCAN+rVV10, 0.33 (29%) in optB88-vdW and 0.29 (25%) in RPBE. In rev-vdW-DF2, all of them were too strong. RPBE's error is mostly that of NH₃ and two alkanes, which it binds too weakly or not at all. In rev-vdW-DF2, 7 differences between them of over 0.2 eV (0.61 on average) were 25% off, and 100% had the right sign. So rev-vdW-DF2 missed our pass mark (0.2 eV and 25%, with differences under 50% off and 85% right in sign). Trends between faces are barely tested. No measured case had a halogen, a precursor or a large ligand, or was on Mo or a compound."], "this_network": {"fragments": 80, "steps": {"with a saddle": 106, "with no saddle on their lowest proposed path": 3, "with an estimated top": 4, "dropped, since a fragment of theirs falls apart by itself": 2, "left out for want of a value": 1}, "layers": 14, "left_out": ["SiCl* + H* → HCl* + Si*"]}, "how_steps_are_given": "Each functional's list is the reaction energy and the barrier (electronic, in eV), and log10 of the rate constant per second at 200, 300 and 400 °C. All are for the bare face, and count from reactants that lie apart, so crowding changes them. A rate is the constant times each reactant's coverage, and a landing's is for one site at its dose's pressure. The bonds and the prefactor are rev-vdW-DF2's, and the prefactor goes with the electronic barrier at 300 °C. The lists of fastest steps rank only scissions, chosen transfers and desorption, and not additions or most other reverse steps, which may be faster.", "cycle": {"simulation": "rev-vdW-DF2's at 400 °C", "outcome": "no growth of HfSi, with solid SiC favoured", "route": "A closed route for one unit of film, which doesn't run at any useful rate. It's pieced together from the commonest steps in any of that simulation's cycles, with a preference for taking up a co-reactant and for ordinary by-products.", "net": {"reaction": "HfCp2Cl2(g) + 15/8 SiH3Cl(g) → HfSi(s) + 13/8 CpH(g) + 7/8 SiCl2(g) + 15/16 C2H4(g) + 17/8 HCl(g)", "electronic energy, and free energy at 200, 300 and 400 °C with each gas at 1 bar, in eV": {"rev-vdW-DF2": [4.65, 2.74, 2.33, 1.94], "r²SCAN+rVV10": [5.24, 3.33, 2.93, 2.53], "optB88-vdW": [4.99, 3.09, 2.68, 2.29], "RPBE": [4.01, 2.1, 1.7, 1.3]}, "agreement": "The functionals agree on the sign at 300 °C, where they differ by up to 1.23 eV, or 51% of its mean size."}, "doses": [{"dose": "HfCp2Cl2", "sum": "HfCp2Cl2(g) + 15/8 Si* → HfSi(s) + 13/8 CpH(g) + 7/8 SiCl2(g) + 1/4 HCl(g) + 15/16 C2*", "steps": [{"step": "HfCp2Cl2(g) → HfCp2Cl2*", "rev-vdW-DF2": [-1.95, 0.0, 3.6, 3.6, 3.5], "r²SCAN+rVV10": [-2.09, 0.0, 3.6, 3.6, 3.5], "optB88-vdW": [-2.07, 0.0, 3.6, 3.6, 3.5], "RPBE": [-0.21, 0.0, 0.0, -0.2, -0.2]}, {"step": "HfCp2Cl2* → HfCp2Cl* + Cl*", "times": "5/8", "rev-vdW-DF2": [0.03, 0.09, 11.4, 11.5, 11.6], "r²SCAN+rVV10": [0.12, 0.12, 11.3, 11.5, 11.6], "optB88-vdW": [0.14, 0.14, 11.4, 11.5, 11.6], "RPBE": [0.38, 0.38, 10.0, 10.7, 11.1], "bonds_at_the_saddle": "Hf–Cl 3.26 Å", "log10_prefactor": 12.3}, {"step": "HfCp2Cl2* → Hf(cyclo[CCHCHCHCH])CpCl2* + H*", "times": "3/8", "rev-vdW-DF2": [-0.05, 0.74, 6.2, 7.3, 8.1], "r²SCAN+rVV10": [0.01, 0.78, 5.8, 7.0, 7.8], "optB88-vdW": [0.11, 0.83, 5.3, 6.6, 7.5], "RPBE": [0.36, 1.04, 3.0, 4.7, 5.8], "bonds_at_the_saddle": "C–H 1.52 Å", "log10_prefactor": 13.8}, {"step": "Hf(cyclo[CCHCHCHCH])CpCl2* → HfCpCl2* + cyclo[CCHCHCHCH]*", "times": "3/8", "note": "Its lowest proposed path had no saddle. Any further barrier is the height of a pose on that path over the lowest one.", "rev-vdW-DF2": [-0.79, 0.62, 7.1, 8.3, 9.2], "r²SCAN+rVV10": [-0.82, 0.63, 7.0, 8.2, 9.1], "optB88-vdW": [-0.76, 0.55, 7.9, 9.0, 9.7], "RPBE": [-0.77, 0.71, 6.2, 7.6, 8.5], "log10_prefactor": 13.8}, {"step": "HfCp2Cl* → HfCpCl* + (Cp)*", "times": "5/8", "rev-vdW-DF2": [-0.48, 0.35, 9.1, 9.8, 10.3], "r²SCAN+rVV10": [-0.42, 0.37, 9.0, 9.7, 10.2], "optB88-vdW": [-0.46, 0.32, 9.4, 10.1, 10.5], "RPBE": [-0.75, 0.21, 10.6, 11.0, 11.3], "bonds_at_the_saddle": "Hf–C 2.85 Å", "log10_prefactor": 12.9}, {"step": "HfCpCl2* → HfCpCl* + Cl*", "times": "3/8", "rev-vdW-DF2": [0.42, 0.61, 6.3, 7.4, 8.2], "r²SCAN+rVV10": [0.49, 0.71, 5.2, 6.5, 7.4], "optB88-vdW": [0.45, 0.66, 5.8, 7.0, 7.8], "RPBE": [0.38, 0.76, 4.7, 6.0, 7.0], "bonds_at_the_saddle": "Hf–Cl 3.57 Å", "log10_prefactor": 12.7}, {"step": "HfCpCl* → Hf(Cp)* + Cl*", "rev-vdW-DF2": [0.94, 1.25, 0.0, 2.3, 4.0], "r²SCAN+rVV10": [1.08, 1.39, -1.5, 1.1, 2.9], "optB88-vdW": [0.91, 1.23, 0.3, 2.5, 4.2], "RPBE": [0.8, 1.1, 1.5, 3.6, 5.1], "bonds_at_the_saddle": "Hf–Cl 3.47 Å", "log10_prefactor": 13.3}, {"step": "Hf(Cp)* → Hf* + (Cp)*", "rev-vdW-DF2": [1.49, 2.06, -8.5, -4.7, -2.0], "r²SCAN+rVV10": [1.83, 2.36, -11.7, -7.4, -4.3], "optB88-vdW": [1.45, 1.99, -7.7, -4.1, -1.5], "RPBE": [1.68, 2.19, -9.9, -5.8, -3.0], "bonds_at_the_saddle": "Hf–C 3.37 Å", "log10_prefactor": 13.4}, {"step": "cyclo[CCHCHCHCH]* → CHCHCHCHC*", "times": "3/8", "rev-vdW-DF2": [0.33, 1.84, -5.3, -2.0, 0.4], "r²SCAN+rVV10": [0.29, 1.92, -6.0, -2.6, -0.2], "optB88-vdW": [0.33, 1.85, -5.3, -2.0, 0.3], "RPBE": [0.52, 1.93, -6.1, -2.7, -0.3], "bonds_at_the_saddle": "C–C 2.06 Å", "log10_prefactor": 14.2}, {"step": "CHCHCHCHC* → CHCHCHC* + CH*", "times": "3/8", "rev-vdW-DF2": [0.11, 1.11, 1.9, 3.9, 5.2], "r²SCAN+rVV10": [0.07, 1.13, 1.7, 3.7, 5.1], "optB88-vdW": [0.1, 1.11, 1.8, 3.8, 5.2], "RPBE": [0.13, 1.18, 1.1, 3.2, 4.7], "bonds_at_the_saddle": "C–C 2.24 Å", "log10_prefactor": 13.6}, {"step": "CHCHCHC* → CHCHC* + CH*", "times": "3/8", "rev-vdW-DF2": [0.25, 1.31, -0.2, 2.1, 3.7], "r²SCAN+rVV10": [0.22, 1.42, -1.5, 1.1, 2.9], "optB88-vdW": [0.21, 1.28, 0.1, 2.4, 4.0], "RPBE": [0.33, 1.44, -1.6, 0.9, 2.8], "bonds_at_the_saddle": "C–C 2.10 Å", "log10_prefactor": 13.6}, {"step": "CHCHC* → CHC* + CH*", "times": "3/8", "rev-vdW-DF2": [0.7, 1.68, -3.4, -0.3, 1.8], "r²SCAN+rVV10": [0.64, 1.76, -4.2, -1.1, 1.2], "optB88-vdW": [0.69, 1.66, -3.2, -0.2, 1.9], "RPBE": [0.67, 1.62, -2.7, 0.2, 2.2], "bonds_at_the_saddle": "C–C 2.09 Å", "log10_prefactor": 14.4}, {"step": "CHC* → C2* + H*", "times": "3/8", "rev-vdW-DF2": [0.2, 1.01, 3.7, 5.4, 6.6], "r²SCAN+rVV10": [0.22, 1.11, 2.7, 4.5, 5.9], "optB88-vdW": [0.2, 1.0, 3.8, 5.5, 6.7], "RPBE": [0.35, 1.17, 2.1, 4.0, 5.4], "bonds_at_the_saddle": "C–H 1.87 Å", "log10_prefactor": 14.3}, {"step": "CH* → C* + H*", "times": "9/8", "rev-vdW-DF2": [0.78, 1.69, -3.8, -0.9, 1.2], "r²SCAN+rVV10": [0.95, 1.84, -5.4, -2.1, 0.1], "optB88-vdW": [0.75, 1.73, -4.2, -1.2, 0.9], "RPBE": [1.01, 1.78, -4.7, -1.6, 0.6], "bonds_at_the_saddle": "C–H 1.79 Å", "log10_prefactor": 14.0}, {"step": "(Cp)* + H* → CpH*", "times": "13/8", "rev-vdW-DF2": [0.66, 1.05, 1.0, 3.0, 4.5], "r²SCAN+rVV10": [0.66, 1.11, 0.4, 2.6, 4.1], "optB88-vdW": [0.71, 1.07, 0.8, 2.9, 4.3], "RPBE": [0.77, 1.0, 1.6, 3.5, 4.9], "bonds_at_the_saddle": "C–H 1.13 Å", "log10_prefactor": 12.3}, {"step": "CpH* → CpH(g)", "times": "13/8", "rev-vdW-DF2": [1.17, 1.17, 5.9, 7.9, 9.4], "r²SCAN+rVV10": [1.24, 1.24, 5.1, 7.3, 8.8], "optB88-vdW": [1.12, 1.12, 6.3, 8.3, 9.7], "RPBE": [-0.08, 0.0, 13.0, 13.1, 13.1], "log10_prefactor": 18.2}, {"step": "Cl* + Si* → SiCl*", "times": "7/8", "rev-vdW-DF2": [0.46, 0.61, 5.9, 7.1, 7.8], "r²SCAN+rVV10": [0.58, 0.75, 4.4, 5.8, 6.8], "optB88-vdW": [0.44, 0.62, 5.8, 6.9, 7.7], "RPBE": [0.55, 0.74, 4.5, 5.9, 6.8], "bonds_at_the_saddle": "Si–Cl 2.59 Å", "log10_prefactor": 12.4}, {"step": "SiCl* + Cl* → SiCl2*", "times": "7/8", "rev-vdW-DF2": [0.29, 0.39, 8.6, 9.3, 9.8], "r²SCAN+rVV10": [0.3, 0.48, 7.7, 8.5, 9.2], "optB88-vdW": [0.36, 0.42, 8.2, 9.0, 9.5], "RPBE": [0.42, 0.53, 7.1, 8.1, 8.8], "bonds_at_the_saddle": "Si–Cl 2.88 Å", "log10_prefactor": 12.7}, {"step": "SiCl2* → SiCl2(g)", "times": "7/8", "rev-vdW-DF2": [2.66, 2.66, -10.6, -5.8, -2.5], "r²SCAN+rVV10": [2.86, 2.86, -12.6, -7.5, -4.0], "optB88-vdW": [2.62, 2.62, -10.1, -5.4, -2.2], "RPBE": [1.68, 1.68, -0.1, 2.8, 4.8], "log10_prefactor": 17.6}, {"step": "Cl* + H* → HCl(g)", "times": "1/4", "note": "No minimum was found for HCl*, whose pieces stand for it.", "rev-vdW-DF2": [1.99, 1.99, -5.9, -2.2, 0.3], "r²SCAN+rVV10": [2.1, 2.1, -7.0, -3.1, -0.4], "optB88-vdW": [2.07, 2.07, -6.7, -2.9, -0.2], "RPBE": [1.53, 1.53, -0.9, 1.9, 3.8], "log10_prefactor": 15.3}, {"step": "2 C* → C2*", "times": "9/16", "rev-vdW-DF2": [-0.84, 0.83, 4.7, 6.2, 7.3], "r²SCAN+rVV10": [-1.08, 0.84, 4.5, 6.1, 7.2], "optB88-vdW": [-0.7, 0.85, 4.5, 6.1, 7.1], "RPBE": [-1.08, 0.67, 6.4, 7.6, 8.4], "bonds_at_the_saddle": "C–C 2.42 Å", "log10_prefactor": 13.5}, {"step": "Hf* → Hf(s)", "reaction_energy_eV": {"rev-vdW-DF2": -1.46, "r²SCAN+rVV10": -1.71, "optB88-vdW": -1.49, "RPBE": -1.51}}, {"step": "Hf(s) + Si* → HfSi(s)", "reaction_energy_eV": {"rev-vdW-DF2": -1.74, "r²SCAN+rVV10": -1.95, "optB88-vdW": -1.7, "RPBE": -1.73}}]}, {"dose": "SiH3Cl", "sum": "15/8 SiH3Cl(g) + 15/16 C2* → 15/16 C2H4(g) + 15/8 HCl(g) + 15/8 Si*", "steps": [{"step": "SiH3Cl(g) → SiH3Cl*", "times": "15/8", "rev-vdW-DF2": [-1.59, 0.0, 5.0, 5.0, 4.9], "r²SCAN+rVV10": [-1.66, 0.0, 5.0, 5.0, 4.9], "optB88-vdW": [-1.49, 0.0, 5.0, 5.0, 4.9], "RPBE": [-0.69, 0.0, 5.0, 5.0, 4.9]}, {"step": "SiH3Cl* → SiH2Cl* + H*", "times": "15/8", "rev-vdW-DF2": [0.01, 0.27, 11.1, 11.6, 11.9], "r²SCAN+rVV10": [0.07, 0.31, 10.7, 11.2, 11.6], "optB88-vdW": [0.0, 0.24, 11.5, 11.9, 12.1], "RPBE": [0.05, 0.23, 11.5, 11.9, 12.2], "bonds_at_the_saddle": "Si–H 2.04 Å", "log10_prefactor": 13.9}, {"step": "SiH2Cl* → SiHCl* + H*", "times": "15/8", "rev-vdW-DF2": [0.04, 0.31, 10.2, 10.8, 11.1], "r²SCAN+rVV10": [0.04, 0.3, 10.4, 10.9, 11.2], "optB88-vdW": [0.07, 0.37, 9.6, 10.2, 10.7], "RPBE": [0.07, 0.32, 10.2, 10.7, 11.1], "bonds_at_the_saddle": "Si–H 2.02 Å", "log10_prefactor": 13.5}, {"step": "SiHCl* → SiCl* + H*", "times": "15/8", "rev-vdW-DF2": [0.19, 0.45, 9.0, 9.8, 10.3], "r²SCAN+rVV10": [0.3, 0.59, 7.6, 8.6, 9.3], "optB88-vdW": [0.22, 0.48, 8.7, 9.5, 10.0], "RPBE": [0.3, 0.53, 8.2, 9.0, 9.7], "bonds_at_the_saddle": "Si–H 2.13 Å", "log10_prefactor": 13.7}, {"step": "SiCl* → Cl* + Si*", "times": "15/8", "rev-vdW-DF2": [-0.46, 0.15, 11.3, 11.6, 11.8], "r²SCAN+rVV10": [-0.58, 0.17, 11.1, 11.4, 11.6], "optB88-vdW": [-0.44, 0.18, 11.0, 11.3, 11.5], "RPBE": [-0.55, 0.18, 10.9, 11.3, 11.5], "bonds_at_the_saddle": "Si–Cl 2.59 Å", "log10_prefactor": 12.9}, {"step": "C2* + H* → CHC*", "times": "15/16", "rev-vdW-DF2": [-0.2, 0.82, 4.8, 6.3, 7.4], "r²SCAN+rVV10": [-0.22, 0.89, 4.1, 5.7, 6.9], "optB88-vdW": [-0.2, 0.8, 5.0, 6.5, 7.5], "RPBE": [-0.35, 0.82, 4.8, 6.3, 7.4], "bonds_at_the_saddle": "C–H 1.87 Å", "log10_prefactor": 13.5}, {"step": "CHC* + H* → CH2C*", "times": "15/16", "rev-vdW-DF2": [-0.57, 0.47, 8.1, 9.0, 9.6], "r²SCAN+rVV10": [-0.55, 0.57, 7.1, 8.2, 8.9], "optB88-vdW": [-0.65, 0.48, 8.1, 9.0, 9.6], "RPBE": [-0.74, 0.47, 8.2, 9.1, 9.7], "bonds_at_the_saddle": "C–H 1.67 Å", "log10_prefactor": 13.2}, {"step": "CH2C* + H* → CH2CH*", "times": "15/16", "rev-vdW-DF2": [-0.22, 0.62, 6.6, 7.7, 8.5], "r²SCAN+rVV10": [-0.26, 0.67, 6.1, 7.3, 8.2], "optB88-vdW": [-0.21, 0.65, 6.3, 7.5, 8.4], "RPBE": [-0.28, 0.61, 6.7, 7.8, 8.6], "bonds_at_the_saddle": "C–H 1.73 Å", "log10_prefactor": 13.2}, {"step": "CH2CH* + H* → C2H4*", "times": "15/16", "rev-vdW-DF2": [0.14, 0.88, 4.1, 5.8, 6.9], "r²SCAN+rVV10": [0.18, 0.95, 3.4, 5.1, 6.4], "optB88-vdW": [0.04, 0.87, 4.2, 5.8, 7.0], "RPBE": [-0.18, 0.83, 4.6, 6.2, 7.3], "bonds_at_the_saddle": "C–H 1.66 Å", "log10_prefactor": 13.5}, {"step": "C2H4* → C2H4(g)", "times": "15/16", "rev-vdW-DF2": [0.83, 0.83, 7.2, 8.6, 9.5], "r²SCAN+rVV10": [0.89, 0.89, 6.6, 8.1, 9.1], "optB88-vdW": [0.85, 0.85, 7.0, 8.4, 9.3], "RPBE": [0.27, 0.27, 13.0, 13.1, 13.1], "log10_prefactor": 15.9}, {"step": "Cl* + H* → HCl(g)", "times": "15/8", "values": "as above"}]}]}, "competing_reactions": {"fastest_steps_of_each_reactant_and_ligand": {"HfCp2Cl2*": [{"step": "HfCp2Cl2* → HfCp2Cl* + Cl*", "values": "as above"}, {"step": "HfCp2Cl2* → Hf(cyclo[CCHCHCHCH])CpCl2* + H*", "values": "as above"}, {"step": "HfCp2Cl2* + Si* → HfCp2Cl* + SiCl*", "note": "Its top isn't a converged saddle, but is held where a learned potential's was.", "rev-vdW-DF2": [0.49, 0.59, 6.0, 7.1, 7.8], "r²SCAN+rVV10": [0.71, 0.77, 4.1, 5.5, 6.5], "optB88-vdW": [0.58, 0.62, 5.7, 6.8, 7.6], "RPBE": [0.93, 0.93, 3.6, 5.2, 6.2], "log10_prefactor": 12.2}, {"step": "HfCp2Cl2* → HfCp2Cl2(g)", "rev-vdW-DF2": [1.95, 1.95, -2.0, 1.5, 3.8], "r²SCAN+rVV10": [2.09, 2.09, -3.5, 0.2, 2.8], "optB88-vdW": [2.07, 2.07, -3.2, 0.4, 3.0], "RPBE": [0.21, 0.21, 13.0, 13.1, 13.1], "log10_prefactor": 18.6}], "SiH3Cl*": [{"step": "SiH3Cl* → SiH3* + Cl*", "rev-vdW-DF2": [-0.42, 0.02, 12.5, 12.5, 12.6], "r²SCAN+rVV10": [-0.46, 0.03, 12.4, 12.4, 12.5], "optB88-vdW": [-0.48, 0.02, 12.5, 12.6, 12.6], "RPBE": [-0.52, 0.03, 12.4, 12.5, 12.5], "bonds_at_the_saddle": "Si–Cl 2.56 Å", "log10_prefactor": 12.7}, {"step": "SiH3Cl* → SiH2Cl* + H*", "values": "as above"}, {"step": "SiH3Cl* → SiH3Cl(g)", "rev-vdW-DF2": [1.59, 1.59, 0.4, 3.3, 5.2], "r²SCAN+rVV10": [1.66, 1.66, -0.4, 2.6, 4.7], "optB88-vdW": [1.49, 1.49, 1.4, 4.1, 5.9], "RPBE": [0.69, 0.69, 10.0, 11.2, 12.0], "log10_prefactor": 17.2}], "(Cp)*": [{"step": "(Cp)* → cyclo[CCHCHCHCH]* + H*", "rev-vdW-DF2": [0.02, 1.38, -0.3, 1.9, 3.5], "r²SCAN+rVV10": [-0.01, 1.49, -1.5, 0.9, 2.7], "optB88-vdW": [0.13, 1.5, -1.7, 0.8, 2.6], "RPBE": [0.35, 1.67, -3.5, -0.7, 1.3], "bonds_at_the_saddle": "C–H 1.59 Å", "log10_prefactor": 14.0}]}, "the_precursor_alone": {"about": "One dose and purge of the precursor on the clean face at 400 °C, in rev-vdW-DF2's simulation.", "gases_given_off_less_taken_up_per_nm2": {"H2(g)": 2.3, "HfCp2Cl2(g)": -1.8, "HfCl4(g)": 0.89, "C2H2(g)": 0.049}, "left_on_each_nm2": {"CHCHCHC*": 1.3, "CHCHC*": 0.99, "Hf(cyclo[CCHCHCHCH])*": 0.55, "C2*": 0.46, "cyclo[CCHCHCHCH]*": 0.45, "Hf(cyclo[CCHCHCHCH])(Cp)*": 0.34}, "one_of_its_routes": "HfCp2Cl2(g) → 1/2 Hf(cyclo[CCHCHCHCH])(Cp)* + 1/2 HfCl4(g) + cyclo[CCHCHCHCH]* + 3/4 H2(g)", "steps": [{"step": "HfCp2Cl2(g) → HfCp2Cl2*", "values": "as above"}, {"step": "HfCp2Cl2* → Hf(cyclo[CCHCHCHCH])CpCl2* + H*", "values": "as above"}, {"step": "Hf(cyclo[CCHCHCHCH])CpCl2* → HfCpCl2* + cyclo[CCHCHCHCH]*", "values": "as above"}, {"step": "HfCpCl2* → HfCpCl* + Cl*", "times": "1/2", "values": "as above"}, {"step": "HfCpCl2* → HfCl2* + (Cp)*", "times": "1/2", "note": "Its top is the highest of several saddles.", "rev-vdW-DF2": [0.82, 1.42, -1.4, 1.1, 3.0], "r²SCAN+rVV10": [1.03, 1.61, -3.4, -0.5, 1.6], "optB88-vdW": [0.84, 1.39, -1.0, 1.5, 3.2], "RPBE": [0.93, 1.54, -2.7, 0.1, 2.1], "bonds_at_the_saddle": "Hf–C 3.26 Å", "log10_prefactor": 13.7}, {"step": "HfCpCl* → Hf(Cp)* + Cl*", "times": "1/2", "values": "as above"}, {"step": "(Cp)* → cyclo[CCHCHCHCH]* + H*", "times": "1/2", "values": "as above"}, {"step": "Hf(Cp)* + cyclo[CCHCHCHCH]* → Hf(cyclo[CCHCHCHCH])(Cp)*", "times": "1/2", "rev-vdW-DF2": [-0.3, 0.64, 6.2, 7.3, 8.1], "r²SCAN+rVV10": [-0.43, 0.62, 6.3, 7.4, 8.2], "optB88-vdW": [-0.29, 0.62, 6.3, 7.4, 8.2], "RPBE": [-0.13, 0.64, 6.1, 7.2, 8.1], "bonds_at_the_saddle": "Hf–C 2.87 Å", "log10_prefactor": 12.9}, {"step": "HfCl2* + Cl* → HfCl3*", "times": "1/2", "rev-vdW-DF2": [-0.56, 0.25, 9.6, 10.0, 10.4], "r²SCAN+rVV10": [-0.69, 0.26, 9.5, 9.9, 10.3], "optB88-vdW": [-0.57, 0.29, 9.2, 9.7, 10.1], "RPBE": [-0.62, 0.44, 7.6, 8.4, 9.0], "bonds_at_the_saddle": "Hf–Cl 3.42 Å", "log10_prefactor": 12.2}, {"step": "HfCl3* + Cl* → HfCl4*", "times": "1/2", "rev-vdW-DF2": [-0.08, 0.32, 8.3, 8.9, 9.3], "r²SCAN+rVV10": [-0.07, 0.35, 7.9, 8.5, 9.0], "optB88-vdW": [-0.05, 0.33, 8.2, 8.8, 9.2], "RPBE": [0.21, 0.66, 4.7, 5.9, 6.7], "bonds_at_the_saddle": "Hf–Cl 3.12 Å", "log10_prefactor": 11.6}, {"step": "HfCl4* → HfCl4(g)", "times": "1/2", "rev-vdW-DF2": [2.69, 2.69, -10.3, -5.5, -2.2], "r²SCAN+rVV10": [2.87, 2.87, -12.2, -7.1, -3.5], "optB88-vdW": [2.71, 2.71, -10.5, -5.6, -2.3], "RPBE": [1.09, 1.09, 6.8, 8.6, 9.8], "log10_prefactor": 18.2}, {"step": "2 H* → H2*", "times": "3/4", "rev-vdW-DF2": [0.09, 0.67, 6.5, 7.7, 8.6], "r²SCAN+rVV10": [0.1, 0.71, 6.1, 7.4, 8.3], "optB88-vdW": [0.05, 0.66, 6.6, 7.8, 8.6], "RPBE": [-0.03, 0.62, 7.1, 8.2, 9.0], "bonds_at_the_saddle": "H–H 1.29 Å", "log10_prefactor": 13.6}, {"step": "H2* → H2(g)", "times": "3/4", "rev-vdW-DF2": [0.38, 0.38, 11.0, 11.6, 11.9], "r²SCAN+rVV10": [0.44, 0.44, 10.4, 11.1, 11.5], "optB88-vdW": [0.37, 0.37, 11.2, 11.7, 12.1], "RPBE": [0.18, 0.18, 13.0, 13.1, 13.1], "log10_prefactor": 14.9}]}, "by_thermodynamics": {"about": "Each reactant's most favourable overall reaction by itself or with the film, whatever its rate, among the calculated solids and this network's gases, by rev-vdW-DF2's free energy at 300 °C.", "HfCp2Cl2": {"reaction": "19 HfSi(s) + HfCp2Cl2(g) → 19/2 HfSi2(s) + 10 HfC(s) + 1/2 HfCl4(g) + 5 H2(g)", "electronic energy, and free energy at 200, 300 and 400 °C with each gas at 1 bar, in eV": {"rev-vdW-DF2": [-5.4, -9.36, -9.87, -10.42], "r²SCAN+rVV10": [-4.81, -8.77, -9.28, -9.82], "optB88-vdW": [-6.1, -10.06, -10.57, -11.12], "RPBE": [-1.61, -5.57, -6.08, -6.63]}, "agreement": "The functionals agree on the sign at 300 °C, where they differ by up to 4.49 eV, or 50% of its mean size."}, "SiH3Cl": {"reaction": "3/2 HfSi(s) + SiH3Cl(g) → 5/4 HfSi2(s) + 1/4 HfCl4(g) + 3/2 H2(g)", "electronic energy, and free energy at 200, 300 and 400 °C with each gas at 1 bar, in eV": {"rev-vdW-DF2": [-0.55, -0.94, -1.0, -1.08], "r²SCAN+rVV10": [-0.42, -0.8, -0.87, -0.94], "optB88-vdW": [-0.47, -0.85, -0.91, -0.99], "RPBE": [-0.34, -0.72, -0.79, -0.86]}, "agreement": "The functionals agree on the sign at 300 °C, where they differ by up to 0.21 eV, or 24% of its mean size."}}, "decomposition_in_the_gas": {"method": "Single points in Gaussian bases in our DFT code, on PBE0-D3(BJ) structures, for the single steps that a search with the learned potential OrbMol-v2 found likeliest. Saddles have transition-state theory's rates, and bonds that break without one a ceiling, from rejoining at every collision. The rates are for 10 Pa of the vapour in 100 Pa of N2, and are forward ones alone, so less is lost where the products rejoin. Surfaces, chains and routes of several steps aren't counted, and can be far faster. Against 5 measured rates of silanes' and aluminium alkyls' eliminations at high pressure, the rates were off by a mean factor of 18.1 in ωB97M-V, 19.8 in PBE0-D3(BJ) and 86.0 in r²SCAN-D4. As free-energy barriers, in ωB97M-V, 8 differences between them of over 0.2 eV (0.68 on average) were 29% off, and 100% had the right sign. So ωB97M-V missed our pass mark (tenfold, with differences under 50% off and 85% right in sign). No transition metal's rate was checked, nor the slowing at low pressure. These rates aren't in the simulation.", "HfCp2Cl2": {"fastest_at_400_°C": "HfCp2Cl2 → HfCpCl2 + Cp", "log10 of a ceiling on the calculated channels' forward rate per second at 200, 300 and 400 °C": {"ωB97M-V": [-21.7, -14.3, -9.2], "PBE0-D3(BJ)": [-20.1, -13.1, -8.1], "r²SCAN-D4": [-18.5, -11.7, -6.9], "ωB97M(2)": [-23.4, -15.8, -10.4]}}, "SiH3Cl": {"fastest_at_400_°C": "SiH3Cl → SiHCl + H2", "log10 of the calculated channels' forward rate per second at 200, 300 and 400 °C": {"ωB97M-V": [-16.1, -11.2, -7.7], "PBE0-D3(BJ)": [-14.9, -10.2, -6.9], "r²SCAN-D4": [-14.4, -9.8, -6.6], "ωB97M(2)": [-17.2, -12.1, -8.5], "CCSD(T)": [-16.5, -11.5, -8.0]}}}}, "simulated_growth": {"about": "Simulated every 25 °C. Growth is the metal's atoms a nm² in the last cycle, and counts from 0.15. It's unlimited, as in chemical vapour deposition, if it's over 30 or if a dose of the precursor by itself still deposits over a quarter as much after 200 to 1,900 s of it, on the shared steps, which lack any traps or routes that this cycle's add. That deposit may then still be changing, by tenfold or more. What one reactant deposits otherwise is named at about that share, and etching is a net loss of the metal. Such rates assume an endless supply of gas. Self-limited growth needn't be saturated, since the cycle may clear the residues that stop a reactant by itself. A window is where growth is self-limited, the metal's share of the deposit is within 9 at.% of the film's, the precursor doesn't go on depositing with its residues, and no foreign solid is named. One is named only if it's favoured at the end of every dose (in unlimited growth, of the precursor's), among the elements and the incomplete set of compounds, nearly all binary, that were calculated. The face also has to hold over one atom a nm² of each of its foreign elements, even if only in whole ligands, so a solid may be favoured within a window too. Of several, the one that gains most for each of its atoms is named, though another may be more stable. All four functionals put every checked deposition from a halide, a carbonyl or RuO4 too far uphill, by about half of its enthalpy's mean size, so a lack of growth, or etching, may be false even where they agree.", "doubt": "The precursor's carbon has no sink in the model's main runs, so any that stays shuts the face, and limits the growth by assumption. A lack of deposition by the precursor alone, or a window's upper end, is therefore no sign that it's stable. In the other limit, if its carbon can also become graphite with no barrier, which may be too easy, the precursor alone first goes on depositing at 575 °C in rev-vdW-DF2. Only bare C atoms and chains become graphite, so any other fragments can jam the face, and delay that by over 100 K.", "rev-vdW-DF2": {"outcomes": {"50 °C": "no growth of HfSi", "75 to 650 °C": "no growth of HfSi, with solid SiC favoured"}, "°C": [100, 150, 200, 250, 300, 350, 400], "Hf in a cycle": [0, 0, 0, 0, 0, 0, 0], "Si in a cycle": [0, 0, 0, 0, 0, 0, 0], "Hf from the precursor alone, with no sink for its carbon": [0, 0, 0, 0, 0, 0, 0], "Hf from the precursor alone, if its residues can form solids, and its carbon graphite, with no barrier": [0, 0, 0, 0, 0, 0, 0], "C left in broken ligands by its first dose": [2.1, 7.1, 7.1, 7.3, 8.3, 13, 16], "at_400_°C_where_the_cycles_give_no_growth": {"left_on_each_nm2": {"Si*": 18, "C2*": 6.5, "CHCHC*": 0.068}}}, "r²SCAN+rVV10": {"outcomes": {"50 to 75 °C": "no growth of HfSi", "100 to 650 °C": "no growth of HfSi, with solid SiC favoured"}, "°C": [100, 150, 200, 250, 300, 350, 400], "Hf in a cycle": [0, 0, 0, 0, 0, 0, 0], "Si in a cycle": [0, 0, 0, 0, 0, 0, 0], "Hf from the precursor alone, with no sink for its carbon": [0, 0, 0, 0, 0, 0, 0], "Hf from the precursor alone, if its residues can form solids, and its carbon graphite, with no barrier": [0, 0, 0, 0, 0, 0, 0], "C left in broken ligands by its first dose": [2.5, 6.3, 7.1, 7.1, 7.2, 7.6, 11], "at_400_°C_where_the_cycles_give_no_growth": {"left_on_each_nm2": {"Si*": 17, "C2*": 5.7, "CHCHC*": 0.79, "CHCHCHC*": 0.18}}}, "optB88-vdW": {"outcomes": {"50 °C": "no growth of HfSi", "75 to 650 °C": "no growth of HfSi, with solid SiC favoured"}, "°C": [100, 150, 200, 250, 300, 350, 400], "Hf in a cycle": [0, 0, 0, 0, 0, 0, 0], "Si in a cycle": [0, 0, 0, 0, 0, 0, 0], "Hf from the precursor alone, with no sink for its carbon": [0, 0, 0, 0, 0, 0, 0], "Hf from the precursor alone, if its residues can form solids, and its carbon graphite, with no barrier": [0, 0, 0, 0, 0, 0, 0], "C left in broken ligands by its first dose": [4.0, 7.1, 7.1, 7.2, 7.3, 8.8, 14], "at_400_°C_where_the_cycles_give_no_growth": {"left_on_each_nm2": {"Si*": 17, "C2*": 6.1, "Hf(cyclo[CCHCHCHCH])*": 0.25, "C*": 0.053}, "most_limiting_step": "The face is still slowly filling with C, of which the doses remove less than they bring."}}, "RPBE": {"outcomes": {"50 to 375 °C": "no growth of HfSi", "400 to 650 °C": "no growth of HfSi, with solid SiC favoured"}, "°C": [100, 150, 200, 250, 300, 350, 400], "Hf in a cycle": [0, 0, 0, 0, 0, 0, 0], "Si in a cycle": [0, 0, 0, 0, 0, 0, 0.009], "Hf from the precursor alone, with no sink for its carbon": [0, 0, 0, 0, 0, 0, 0], "Hf from the precursor alone, if its residues can form solids, and its carbon graphite, with no barrier": [0, 0, 0, 0, 0, 0, 0.024], "still_changing_in_the_last_cycle": "400 and 450 °C", "C left in broken ligands by its first dose": [0, 0, 0, 0.011, 0.073, 0.31, 0.73], "at_400_°C_where_the_cycles_give_no_growth": {"left_on_each_nm2": {"Si*": 15, "C2*": 1.8, "Hf(cyclo[CCHCHCHCH])*": 0.13}, "most_limiting_step": "The face is still slowly filling with C, of which the doses remove less than they bring."}}, "rev-vdW-DF2, if every adsorbate crowds every other": {"50 to 300 °C": "no growth of HfSi", "325 to 375 °C": "no growth of HfSi, with solid SiC favoured", "400 to 450 °C": "no growth of HfSi", "475 to 525 °C": "no growth of HfSi, with solid SiC favoured", "550 to 650 °C": "no growth of HfSi"}, "rev-vdW-DF2, if a metal atom can join or leave the film with one halogen, as at a kink": {"50 °C": "no growth of HfSi", "75 to 650 °C": "no growth of HfSi, with solid SiC favoured"}}, "one_simulated_cycle": {"about": "Cycle 100 of rev-vdW-DF2's simulation at 400 °C, on each nm². Only the largest amounts are given.", "doses": [{"dose": "HfCp2Cl2", "gases_given_off_less_taken_up": {}, "left_after_its_purge": {"Si*": 18, "C2*": 6.5, "CHCHC*": 0.07}, "change_in_solids": {}}, {"dose": "SiH3Cl", "gases_given_off_less_taken_up": {"H2(g)": 0.014, "SiH3Cl(g)": -0.011, "C2H2(g)": 0.0077}, "left_after_its_purge": {"Si*": 18, "C2*": 6.5, "CHCHC*": 0.068}, "change_in_solids": {}}], "atoms_still_piling_up_in_each_cycle": {"Si": 0.0086}}, "simulated_window_up_to_400_°C": {"rev-vdW-DF2": "none", "r²SCAN+rVV10": "none", "optB88-vdW": "none", "RPBE": "none", "agreement": "No functional has one.", "rev-vdW-DF2, if every adsorbate crowds every other": "none", "rev-vdW-DF2, if the steps whose tops weren't found have no barrier": "none", "rev-vdW-DF2, if a metal atom can join or leave the film with one halogen, as at a kink": "none"}}